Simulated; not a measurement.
{"formula": "Y3AgCd3Ga2", "space_group": "P-62m", "property": "orbital make-up of the electronic states", "method": {"name": "r²SCAN, with Löwdin's projections of the states", "program": "our DFT code", "known_error": "In our tests on 61 crystals, our DFT code and VASP agreed within 0.05 eV on a centre and 1 point on a share nine times in ten, but another choice of orbitals often changes a share by 10 to 60% of itself, and typically moves a centre by 0.1 eV, or by 0.3 for an early metal's d and 0.7 for a metal's p."}, "notes": ["Our DFT code projects the states on free atoms' orbitals, made orthogonal by Löwdin's method, and our own script averages over energy, so counts and shares are approximate.", "A shell's centre is the mean energy of the middle 80% of its filled states, over all its element's atoms, and its marks are the means around their 10% and 90% points. Its count includes its share of the bonds, so a formally empty shell has one too.", "In our tests against measurement (in arXiv:1505.05245 and arXiv:2007.11150), r²SCAN put the d states of Zn and Cd 1.6 to 3.2 eV too high.", "Energies are from the Fermi level, and states are counted down to −12 eV, or −17 for Y 4d, Cd 4d, Ga 4s and Ga 4p. A shell may have gaps between its marks, so its centre is a mean and needn't be a level. Weight in a distant band can pull a mark far out, and the centre too.", "Densities of states are of both spins, and are converged to about 5%, except beside narrow peaks and in dips. Those at the Fermi level are averaged over about 0.1 eV, so beside a steep edge they take in its tail.", "The rest of the states lies in shells that aren't named, such as most elements' outer s, or in no orbital, as between the atoms. Most metals' empty p shells aren't projected on, so their neighbours' counts and shares take in part of that weight.", "The d shell of Y is wide enough to take in part of the neighbours' states, so its weight in the filled states and at the Fermi level can be too high."], "structure": {"cell": {"a": 7.318, "c": 4.331}, "sites": [["Y", "3f", 0.4197, 0, 0], ["Ag", "1a", 0, 0, 0], ["Cd", "3g", 0.7495, 0, 0.5], ["Ga", "2d", "1/3", "2/3", 0.5]], "relaxed_in": "r²SCAN", "starting_structure": "a calculated one from the Open Quantum Materials Database"}, "values": {"filled_shells": {"Y 4d": {"electrons_per_atom": 2.2, "centre_eV": -1.74, "lower_mark_eV": -5.8, "upper_mark_eV": -0.3}, "Ag 4d": {"electrons_per_atom": 9.8, "centre_eV": -5.15, "lower_mark_eV": -5.7, "upper_mark_eV": -4.7}, "Cd 4d": {"electrons_per_atom": 9.9, "centre_eV": -8.97, "lower_mark_eV": -9.3, "upper_mark_eV": -8.7}, "Ga 4s": {"electrons_per_atom": 1.3, "centre_eV": -6.19, "lower_mark_eV": -8.4, "upper_mark_eV": -3.1}, "Ga 4p": {"electrons_per_atom": 2.9, "centre_eV": -1.76, "lower_mark_eV": -4.8, "upper_mark_eV": -0.4}}, "states_at_the_fermi_level_per_eV_per_atom": 0.37, "mean_states_per_eV_per_atom_in_ranges_from_the_fermi_level": {"−1.5 to 0 eV": 0.65, "−0.3 to 0 eV": 0.47, "0 to 0.3 eV": 0.35, "0 to 1.5 eV": 0.36}, "shares_at_the_fermi_level_percent": {"Y 4d": 55, "Ga 4p": 20, "Cd 4d": 1, "Ag 4d": 1, "Ga 4s": 1, "the rest": 22}, "states_at_the_fermi_level_per_eV_per_atom_of_its_element": {"Y 4d": 0.61, "Ag 4d": 0.025, "Cd 4d": 0.01, "Ga 4s": 0.008, "Ga 4p": 0.34}}, "ground_state": {"method": "r²SCAN", "program": "our DFT code", "energy_above_hull_meV_per_atom": 0, "magnetic_order": "none"}, "notes_on_the_results": {"notes": ["Within 1.5 eV of the Fermi level the density of states, per eV and atom and averaged over about 0.1 eV, is highest (1.09) at −0.65 eV. It stays above half of that from −0.97 to −0.23 eV. Within 1.5 eV of the Fermi level it is lowest (0.27) at +0.55 eV."]}, "run_times": {"this_property": ["Our DFT code, r²SCAN single point with density of states (9 atoms, 288 k-points, 1,815-point k-mesh for the density of states): 2.1 min on 16 vCPUs (Intel Xeon)."]}}